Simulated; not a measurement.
{"formula": "Ag2(O2)F3", "space_group": "P-1", "property": "relaxed structure and formation energy", "method": {"name": "r²SCAN", "program": "dft", "known_error": "On oxides and halides in our tests, it missed measured formation enthalpies by 0.07 eV per atom and volumes by 1% on average. Its competing phases and elements may have used one too. Put on one zero, their energies agreed within 0.13 meV per atom in nine of ten, but about one magnetic run in fifty ended in another state."}, "notes": ["A learned potential took the relaxation's first steps, and DFT finished it. No distortion of lower symmetry was looked for, except any that an order of spins or orbitals brings, so the crystal may be unstable against one.", "The hull is built from a list of measured and predicted phases of these elements, in the same method. Most of those were relaxed by a learned potential and then loosely by DFT, which in a few left the potential's cell as it was.", "In our tests the cohesive energies of 22 transition metals missed by 0.4 eV per atom on average, and a compound carries its elements' errors in proportion.", "A label such as F1 counts that element's sites, in the structure's order.", "The formation energy is relative to fcc Ag, O₂ molecules and F₂ molecules.", "Our list of phases has no other structure of this formula, so none was compared.", "r²SCAN can give a metal moments that are too large, or that the real one lacks, and can choose the wrong order."], "caution": "Some of these results are doubtful; see the notes after them.", "structure": {"cell": {"a": 3.689, "b": 5.72, "c": 4.777, "alpha": 76.64, "beta": 83.76, "gamma": 84.52}, "sites": [["Ag", "2i", 0.331, 0.2935, 0.8474], ["O", "2i", 0.4013, 0.9382, 0.4577], ["F", "1a", 0, 0, 0], ["F", "2i", 0.2387, 0.4649, 0.2423]], "relaxed_in": "r²SCAN", "before_relaxation": {"source": "a calculated one from the Alexandria database", "space_group": "P-1", "cell": {"a": 3.749, "b": 5.562, "c": 5.67, "alpha": 87.41, "beta": 77.42, "gamma": 81.55}, "sites": [["Ag", "2i", 0.3648, 0.268, 0.8704], ["O", "2i", 0.4086, 0.9265, 0.4669], ["F", "1a", 0, 0, 0], ["F", "2i", 0.2192, 0.4866, 0.2052]]}}, "values": {"formation_energy_eV_per_atom": -0.836, "energy_above_hull_meV_per_atom": 77, "cohesive_energy_eV_per_atom": 2.84, "band_gap_eV": 0.0, "states_at_fermi_level_per_eV_per_atom": 0.07, "unenhanced_sommerfeld_coefficient_mJ_per_K2_per_mol_of_atoms": 0.17, "density_g_per_cm3": 5.2, "volume_Å3_per_atom": 13.89, "magnetic_order": "antiferromagnetic", "kind_of_order_is_decided_in_this_method": false, "net_moment_μB_per_formula_unit": 0.0, "dimensions_of_bonding": 3, "is_polar": false, "nearest_neighbours_Å": {"O–O": 1.22, "Ag–F": 2.11}, "neighbours": {"Ag": "6 F (4 at 2.11 to 2.42 and 2 at 2.88 to 2.91 Å) and 1 O at 2.28 Å", "O": "1 O at 1.22 Å and 1 Ag at 2.28 Å (O–O–Ag 117°)", "F1": "4 Ag (2 at 2.11 and 2 at 2.91 Å, the nearest two 180° apart)", "F2": "4 Ag (3 at 2.15 to 2.42 and 1 at 2.88 Å)"}, "shortest_distances_of_other_pairs_Å": {"Ag–Ag": 3.44}, "lowest_mixture_of_other_formulas": [{"formula": "Ag3F4", "space_group": "I-42d", "share_of_atoms": 0.5, "formation_energy_eV_per_atom": -1.241, "structure_is_by_analogy": true}, {"formula": "O2", "space_group": "C2/m", "share_of_atoms": 0.286, "formation_energy_eV_per_atom": -0.028, "structure_is_from": "the Materials Project"}, {"formula": "AgF2", "space_group": "Pbca", "share_of_atoms": 0.214, "formation_energy_eV_per_atom": -1.328, "structure_is_from": "the Materials Project"}], "energy_above_that_mixture_meV_per_atom": 77}, "notes_on_the_results": {"notes": ["The states at the Fermi level are averaged over about 0.1 eV. Its bands overlap so little that this average may be what gives it most of them, so they and the Sommerfeld coefficient are only rough.", "Through its 1 O and 6 F, Ag shares edges with 7 Ag, and corners with 4 Ag.", "The magnetic order is undecided, since the lowest states are too close to rank with confidence.", "Any gap is under 0.05 eV, as the valence and conduction bands touch or nearly do. The crystal's O₂ or O₃ groups have unpaired electrons, which r²SCAN spreads into a band. The superoxides of K, Rb and Cs are really insulators (Kováčik et al., 2012, arXiv:1206.1423), and this crystal may well be one too."]}, "run_times": {"relaxation_and_ground_state": ["The learned potential PET-MAD, first guess at the structure, which DFT may not use (7 atoms): 17 s on 4 vCPUs (AMD EPYC).", "r²SCAN single point, 2 runs (7 atoms): 12 s (96 k-points, spin-polarised) and 14 s (280 k-points, light settings) on 4 vCPUs (AMD EPYC).", "r²SCAN single point, 32 runs (spin-polarised): from 6 s (7 atoms, 300 k-points, light settings) to 34 s (14 atoms, 540 k-points) on 16 vCPUs (AMD EPYC), summing to 6.3 min.", "r²SCAN relaxation, 5 runs (spin-polarised): from 15 s (7 atoms, 400 k-points, 3 steps) to 63 s (14 atoms, 180 k-points, 15 steps) on 16 vCPUs (AMD EPYC), summing to 3.0 min.", "r²SCAN single point with band energies, 3 runs (14 atoms, 540 k-points, spin-polarised): from 44 s (bands at 45 k-points) to 79 s (bands at 634 k-points) on 16 vCPUs (AMD EPYC), summing to 2.8 min.", "Together these used 3.3 vCPU-hours."]}}